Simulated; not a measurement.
{"formula": "Ti4GeC3", "space_group": "P6_3/mmc", "property": "phonon-limited electrical resistivity", "method": {"name": "Harmonic phonons and their coupling to the electrons by linear response in r²SCAN, without spin–orbit coupling, and then the Boltzmann equation, whose result our own script scales to the converged plasma energy", "program": "dft", "known_error": "In our tests it gave 0.35 to 1.6 times the measured resistivities of 37 compounds, and typically 0.85 times."}, "notes": ["The mesh of phonons stands for a supercell 12 Å wide. The electrons' smearing of 0.4 eV, with which the phonons were calculated, can hide a weak charge-density wave. For the sums over the Fermi surface, the phonons and their coupling were interpolated onto a much denser mesh.", "The resistivity that is given without an axis is the inverse of the conductivity's mean over directions, the mean free path is a mean too, and the plasma energy a root mean square.", "The wire is a square one along the best of three directions at right angles, whose walls scatter every electron diffusely. Wires in other directions may differ: in our two tests on cubic metals, they gave up to 7% more in NiAl, and about twice as much in ReO₃.", "In our tests on 20 superconductors, λ in r²SCAN was typically 1.5 times the value inferred from experiment."], "caution": "Some of these results are doubtful; see the notes after them.", "structure": {"cell": {"a": 3.088, "c": 22.748}, "sites": [["Ti", "4e", 0, 0, 0.1583], ["Ti", "4f", "1/3", "2/3", 0.0527], ["Ge", "2c", "1/3", "2/3", 0.25], ["C", "2a", 0, 0, 0], ["C", "4f", "1/3", "2/3", 0.6114]], "relaxed_in": "r²SCAN", "starting_structure": "a calculated one from the Materials Cloud three-dimensional crystals database, as copied in the data set Massive Atomic Diversity"}, "values": {"resistivity_300K_microohm_cm": 20, "resistivity_by_axis_300K_microohm_cm": {"a": 19, "c": 24}, "resistivity_rise_300K_percent_per_K": 0.45, "resistivity_77K_microohm_cm": 1.9, "resistivity_of_8nm_wire_along_best_of_three_axes_300K_microohm_cm": 36, "current_weighted_mean_free_path_300K_nm": 9.2, "drude_lifetime_300K_fs": 16, "electronic_thermal_conductivity_by_wiedemann_franz_300K_W_per_m_K": 36, "plasma_energy_eV": 3.8, "plasma_energy_by_axis_eV": {"a": 3.9, "c": 3.7}, "root_mean_square_fermi_speed_1e6_m_per_s": 0.46, "states_of_both_spins_at_fermi_level_per_eV_per_atom": 0.32, "electron_phonon_coupling_lambda": 0.3, "transport_electron_phonon_coupling": 0.34, "phonon_energy_below_which_half_of_the_transport_coupling_lies_meV": 33, "phonon_energy_below_which_half_of_the_resistivity_at_77K_lies_meV": 14}, "ground_state": {"method": "r²SCAN", "program": "dft", "energy_above_hull_meV_per_atom": 0, "magnetic_order": "none"}, "notes_on_the_results": {"notes": ["In μΩ cm, the resistivity is 1207 times the transport coupling, λ_tr, over the square of the plasma energy in eV, times 0.81 for how fully 300 K excites the phonons, and times 0.91 for the rest: the current favours the states that scatter least, and the bands change within kT of the Fermi level. The rise with temperature and the value at 77 K are by Ziman's formula, which at 77 K lay 10 to 80% above the full Boltzmann equation in our tests.", "The mean free path isn't scaled to the converged plasma energy, and its convergence with the mesh for the Fermi surface wasn't checked. With an eighth of the points on the mesh for the Fermi surface, the resistivity comes out within 1%, and the wire's differs by under 1%. The full mesh's density of states is within 3% of the converged one. The phonons' own mesh wasn't refined. At q = (0, 0, 0.5) and q = (0.5, 0, 0.5) in the reciprocal axes of the cell that is given, where a distortion would double the primitive cell, the phonons are merely interpolated, so an instability there could be missed."]}, "run_times": {"this_property": ["r²SCAN single point, 2 runs (16 atoms): 8 s (64 k-points) and 23 s (768 k-points) on 4 vCPUs (AMD EPYC).", "r²SCAN relaxation (16 atoms, 288 k-points, 3 steps): 10 s on 16 vCPUs (AMD EPYC).", "r²SCAN DFPT electron–phonon coupling with its ground state, Boltzmann resistivity and Eliashberg equations (16 atoms, 432 k-points, 16-point q-mesh, 8,192-point fine k- and q-mesh): 49 min on 60 vCPUs (Intel Xeon).", "Together these used 49 vCPU-hours."]}}